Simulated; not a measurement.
{"material": "Rh(111) on Ta-ended Ta₂N(0001) (ε-Fe₂N structure)", "family": "metal films on ceramics with which they would react", "design": {"metal": "Rh(111)", "substrate": "Ta2N(0001):Ta"}, "interface": "Rh(111) on Ta-ended Ta₂N(0001) (ε-Fe₂N structure)", "metal_structure": "fcc", "model": "A clean film on a clean face, at 0 K. It is strained to a common cell with at least six of its atoms to a layer, and never to a smaller one or a multiple of that, even where the two lattices match, so it usually meets the face at many different sites. The work of adhesion is the work to part them, or twice the metal's surface energy if that is less. The contact angle follows from it by the Young–Dupré equation.", "method": "r²SCAN+rVV10 with PAW at 450 eV, in the DFT code. The learned potential PET-MAD searched for the face's reconstruction and the film's placing, and DFT relaxed the lowest that it found, with the ceramic's lower half held and the film's outer layers rigid. There is no dipole correction. Each material's crystal and surface energy, and an insulator's band edges, were calculated once beforehand, and aren't among this design's timed runs.", "check_against_measurements": {"summary": "This method failed its check. On 45 pairs that would react, changes in the work of adhesion were 1.3 J/m² from those of liquid drops, mostly read at second hand, where 0.45 was allowed and predicting none gives 0.94. Under half of the large changes had the right sign. The drops' works were divided by 0.78, for temperature. A real drop lies on the products of its reaction, while this film lies on the unreacted crystal. The angle was not scored, and the height and any barrier are unchecked.", "properties": {}}, "known_limit": "The work to part is the strained film's, while the metal's surface energy is the unstrained one. The contact angle, the cap on the work of adhesion and any interface energy therefore mix the two, and may be biased where the strain changes the film's area by over 5%, as it does in this cell. The size of that bias wasn't calculated.", "warnings": ["This face's ending names its highest atoms, or an ionic crystal's highest cation, which needn't make up its whole outer plane."], "work_of_adhesion_J_per_m2": 5.34, "work_to_part_J_per_m2": 6.41, "work_to_part_before_sides_relax_J_per_m2": 6.76, "work_to_part_by_PET_MAD_J_per_m2": 5.74, "given_back_as_sides_relax_J_per_m2": {"film": 0.24, "ceramic": 0.11}, "contact_angle_degrees": 0, "metal_surface_energy_J_per_m2": 2.67, "ceramic_surface_energy_mean_of_both_faces_J_per_m2": 3.24, "first_layer_above_highest_ceramic_atom_angstrom": 2.19, "first_layer_to_nearest_ceramic_atom": {"Rh–Ta": {"least_angstrom": 2.47, "mean_angstrom": 2.56, "film_atoms": 13, "film_atoms_near_the_least": 13, "near_means_within_angstrom": 0.35}, "Rh–N": {"least_angstrom": 3.35, "mean_angstrom": 4.0, "film_atoms": 13, "film_atoms_near_the_least": 4, "near_means_within_angstrom": 0.35}}, "in_the_top_angstrom_of_a_cell_of_the_bare_face": "3 Ta", "area_angstrom2": 72.4, "film_principal_strains": [-0.0533, -0.0533], "angle_as_laid_between_film_shortest_in_plane_bond_and_face_shortest_repeat_degrees": 16.1, "k_mesh": [3, 3, 1], "crystals": ["Ta₂N is indexed in P-31m, with a = 5.279 Å, c = 4.921 Å, as DFT relaxed it. It started from the Materials Project's entry mp-1079438, which PET-MAD relaxed first."], "structure_relaxed_by_PET_MAD": {"cell_angstrom": [[-7.918, 4.572, 0.0], [-7.918, -4.572, 0.0], [0.0, 0.0, 28.379]], "elements": ["Ta", "Ta", "Ta", "Ta", "Ta", "Ta", "Ta", "Ta", "Ta", "N", "N", "N", "Ta", "Ta", "Ta", "Ta", "Ta", "Ta", "Ta", "Ta", "Ta", "N", "N", "N", "N", "N", "N", "Ta", "Ta", "Ta", "Ta", "Ta", "Ta", "Ta", "Ta", "Ta", "N", "N", "N", "Ta", "Ta", "Ta", "Ta", "Ta", "Ta", "Ta", "Ta", "Ta", "N", "N", "N", "N", "N", "N", "Rh", "Rh", "Rh", "Rh", "Rh", "Rh", "Rh", "Rh", "Rh", "Rh", "Rh", "Rh", "Rh", "Rh", "Rh", "Rh", "Rh", "Rh", "Rh", "Rh", "Rh", "Rh", "Rh", "Rh", "Rh", "Rh", "Rh", "Rh", "Rh", "Rh", "Rh", "Rh", "Rh", "Rh", "Rh", "Rh", "Rh", "Rh", "Rh", "Rh", "Rh", "Rh", "Rh", "Rh", "Rh", "Rh", "Rh", "Rh", "Rh", "Rh", "Rh", "Rh"], "positions_angstrom": [[-8.903, -3.044, 13.769], [-11.308, 1.534, 13.902], [-6.252, 1.551, 13.727], [-6.097, -1.528, 13.806], [-8.736, 3.068, 13.803], [-11.528, -1.589, 13.862], [-8.742, -0.142, 13.75], [-3.493, -0.074, 13.77], [-14.104, 0.142, 13.891], [-5.265, 0.011, 12.566], [-15.823, 0.022, 12.557], [-10.593, -0.028, 12.63], [-9.71, -1.494, 11.354], [-4.397, -1.518, 11.343], [-7.041, 3.08, 11.354], [-7.044, -3.037, 11.369], [-9.685, 1.503, 11.391], [-4.402, 1.525, 11.36], [-7.008, -0.003, 11.338], [-1.745, -0.0, 11.346], [-12.315, 0.011, 11.402], [-7.928, -1.52, 10.109], [-2.633, -1.533, 10.11], [-5.274, 3.06, 10.11], [-2.64, 1.527, 10.106], [-5.278, -3.05, 10.111], [-7.926, 1.528, 10.114], [-8.798, -3.048, 8.859], [-11.437, 1.523, 8.859], [-6.158, 1.523, 8.859], [-6.158, -1.523, 8.859], [-8.798, 3.049, 8.859], [-11.437, -1.523, 8.859], [-8.799, -0.0, 8.859], [-3.52, 0.0, 8.859], [-14.078, 0.0, 8.859], [-5.279, -0.0, 7.675], [-7.918, 4.571, 7.675], [-10.558, -0.0, 7.675], [-9.654, -1.565, 6.427], [-4.375, -1.565, 6.427], [-7.015, 3.007, 6.427], [-7.015, -3.008, 6.427], [-9.655, 1.564, 6.427], [-4.376, 1.564, 6.427], [-7.084, -0.0, 6.427], [-1.805, -0.0, 6.427], [-12.363, -0.0, 6.427], [-7.918, -1.524, 5.5], [-10.557, 3.048, 5.5], [-13.197, -1.524, 5.5], [-2.639, 1.524, 5.5], [-13.197, 1.524, 5.5], [-7.918, 1.524, 5.5], [-18.524, 1.129, 15.879], [-16.089, 0.307, 15.899], [-13.662, -0.38, 16.317], [-19.144, 3.56, 16.308], [-16.708, 2.854, 16.058], [-20.422, -0.694, 16.095], [-18.021, -1.378, 15.945], [-15.494, -2.13, 16.105], [-20.95, 1.789, 15.952], [-14.301, 2.079, 16.133], [-19.811, -3.158, 16.335], [-25.296, 0.754, 15.97], [-22.824, 0.013, 15.807], [-19.568, 2.102, 18.449], [-17.139, 1.402, 18.369], [-14.722, 0.697, 18.475], [-12.266, -0.001, 18.542], [-17.726, 3.874, 18.479], [-21.406, 0.36, 18.371], [-18.964, -0.336, 18.401], [-16.543, -1.05, 18.391], [-22.022, 2.792, 18.487], [-23.233, -1.399, 18.4], [-20.81, -2.088, 18.493], [-18.353, -2.796, 18.464], [-23.841, 1.055, 18.367], [-20.593, 3.168, 20.692], [-18.157, 2.464, 20.692], [-15.721, 1.761, 20.692], [-13.284, 1.058, 20.692], [-10.848, 0.354, 20.692], [-22.421, 1.41, 20.692], [-19.984, 0.706, 20.692], [-17.548, 0.003, 20.692], [-15.112, -0.7, 20.692], [-24.248, -0.349, 20.692], [-21.812, -1.052, 20.692], [-19.375, -1.756, 20.692], [-16.939, -2.459, 20.692], [-18.563, 1.058, 22.879], [-16.127, 0.354, 22.879], [-13.69, -0.349, 22.879], [-19.172, 3.519, 22.879], [-16.736, 2.816, 22.879], [-20.39, -0.701, 22.879], [-17.954, -1.404, 22.879], [-15.518, -2.107, 22.879], [-21.0, 1.761, 22.879], [-14.299, 2.113, 22.879], [-19.781, -3.162, 22.879], [-25.263, 0.706, 22.879], [-22.827, 0.003, 22.879]]}, "structure_relaxed_by_DFT": {"cell_angstrom": [[-7.918, 4.572, 0.0], [-7.918, -4.572, 0.0], [0.0, 0.0, 28.379]], "elements": ["Ta", "Ta", "Ta", "Ta", "Ta", "Ta", "Ta", "Ta", "Ta", "N", "N", "N", "Ta", "Ta", "Ta", "Ta", "Ta", "Ta", "Ta", "Ta", "Ta", "N", "N", "N", "N", "N", "N", "Ta", "Ta", "Ta", "Ta", "Ta", "Ta", "Ta", "Ta", "Ta", "N", "N", "N", "Ta", "Ta", "Ta", "Ta", "Ta", "Ta", "Ta", "Ta", "Ta", "N", "N", "N", "N", "N", "N", "Rh", "Rh", "Rh", "Rh", "Rh", "Rh", "Rh", "Rh", "Rh", "Rh", "Rh", "Rh", "Rh", "Rh", "Rh", "Rh", "Rh", "Rh", "Rh", "Rh", "Rh", "Rh", "Rh", "Rh", "Rh", "Rh", "Rh", "Rh", "Rh", "Rh", "Rh", "Rh", "Rh", "Rh", "Rh", "Rh", "Rh", "Rh", "Rh", "Rh", "Rh", "Rh", "Rh", "Rh", "Rh", "Rh", "Rh", "Rh", "Rh", "Rh", "Rh", "Rh"], "positions_angstrom": [[-8.886, -3.052, 13.753], [-11.33, 1.552, 13.863], [-6.242, 1.534, 13.739], [-6.11, -1.548, 13.818], [-8.745, 3.02, 13.795], [-11.491, -1.606, 13.823], [-8.731, -0.12, 13.739], [-3.492, -0.059, 13.778], [-14.084, 0.144, 13.848], [-5.272, 0.0, 12.56], [-15.826, 0.005, 12.544], [-10.578, -0.024, 12.6], [-9.693, -1.518, 11.348], [-4.398, -1.54, 11.363], [-7.031, 3.056, 11.36], [-7.04, -3.03, 11.37], [-9.677, 1.523, 11.386], [-4.393, 1.525, 11.368], [-7.032, -0.001, 11.35], [-1.762, -0.005, 11.359], [-12.328, -0.002, 11.396], [-7.919, -1.523, 10.113], [-2.64, -1.533, 10.12], [-5.273, 3.05, 10.117], [-2.642, 1.517, 10.112], [-5.279, -3.054, 10.121], [-7.923, 1.528, 10.12], [-8.798, -3.048, 8.859], [-11.437, 1.523, 8.859], [-6.158, 1.523, 8.859], [-6.158, -1.523, 8.859], [-8.798, 3.049, 8.859], [-11.437, -1.523, 8.859], [-8.799, 0.0, 8.859], [-3.52, 0.0, 8.859], [-14.078, 0.0, 8.859], [-5.279, -0.0, 7.675], [-7.918, 4.571, 7.675], [-10.558, -0.0, 7.675], [-9.654, -1.565, 6.427], [-4.375, -1.565, 6.427], [-7.015, 3.007, 6.427], [-7.015, -3.008, 6.427], [-9.655, 1.564, 6.427], [-4.376, 1.564, 6.427], [-7.084, -0.0, 6.427], [-1.805, -0.0, 6.427], [-12.363, -0.0, 6.427], [-7.918, -1.524, 5.5], [-10.557, 3.048, 5.5], [-13.197, -1.524, 5.5], [-2.639, 1.524, 5.5], [-13.197, 1.524, 5.5], [-7.918, 1.524, 5.5], [-18.523, 1.139, 15.883], [-16.084, 0.334, 15.863], [-13.663, -0.346, 16.287], [-19.154, 3.568, 16.266], [-16.704, 2.87, 16.026], [-20.398, -0.694, 16.069], [-17.992, -1.365, 15.977], [-15.485, -2.109, 16.114], [-20.946, 1.8, 15.927], [-14.292, 2.108, 16.168], [-19.793, -3.155, 16.29], [-25.278, 0.772, 15.932], [-22.805, 0.031, 15.83], [-19.557, 2.128, 18.414], [-17.127, 1.418, 18.337], [-14.707, 0.705, 18.44], [-12.257, 0.015, 18.5], [-17.722, 3.889, 18.422], [-21.394, 0.375, 18.332], [-18.957, -0.319, 18.377], [-16.534, -1.037, 18.374], [-22.009, 2.814, 18.443], [-23.226, -1.386, 18.383], [-20.8, -2.078, 18.45], [-18.355, -2.787, 18.421], [-23.836, 1.073, 18.354], [-20.586, 3.183, 20.656], [-18.149, 2.48, 20.656], [-15.713, 1.776, 20.656], [-13.276, 1.073, 20.656], [-10.84, 0.37, 20.656], [-22.413, 1.425, 20.656], [-19.977, 0.721, 20.656], [-17.54, 0.018, 20.656], [-15.104, -0.685, 20.656], [-24.24, -0.334, 20.656], [-21.804, -1.037, 20.656], [-19.368, -1.74, 20.656], [-16.931, -2.444, 20.656], [-18.555, 1.073, 22.844], [-16.119, 0.37, 22.844], [-13.682, -0.334, 22.844], [-19.164, 3.534, 22.844], [-16.728, 2.831, 22.844], [-20.383, -0.686, 22.844], [-17.946, -1.389, 22.844], [-15.51, -2.092, 22.844], [-20.992, 1.776, 22.844], [-14.292, 2.128, 22.844], [-19.774, -3.147, 22.844], [-25.256, 0.721, 22.844], [-22.819, 0.018, 22.844]]}, "work_of_adhesion_is_capped": "The calculated work to part is larger than the metal's own work of cohesion, so the work of adhesion is the latter. The work to part is the interface's, and a margin of under about 0.1 J/m² doesn't settle which would break first.", "notes_on_the_results": {"warnings": ["By PET-MAD's energies of known phases, these two would react, by 0.36 eV an atom. This is their contact before any new phase has grown."]}, "run_times": ["search of a film's placings with PET-MAD (106 atoms): 69 s on 16 vCPUs (Intel Xeon).", "r²SCAN+rVV10 relaxation of a slab, 5 runs (52 to 106 atoms): 39 to 463 s each on 16 vCPUs (AMD EPYC)."]}